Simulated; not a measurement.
{"formula": "Pd14GaSn", "space_group": "P4/mmm", "property": "plasma frequency and Fermi velocity", "method": {"name": "r²SCAN", "program": "The DFT code and BoltzTraP2 26.3.1", "known_error": "In our tests on 28 metals, its plasma frequencies missed the measured ones by 13% in the median and were mostly too high, most of all in the magnets Fe and FeSn, at 1.7 and 2.6 times the measured."}, "notes": ["BoltzTraP2 interpolated the bands from 9792 irreducible k-points. The sums over the Fermi surface are at 300 K, without spin–orbit coupling. The plasma frequency is Drude's, unscreened. All electrons are taken to have one mean free path λ, which isn't calculated. Correlations that make electrons heavier are left out."], "structure": {"cell": {"a": 5.632, "c": 7.624}, "sites": [["Pd", "1a", 0, 0, 0], ["Pd", "1c", 0.5, 0.5, 0], ["Pd", "2e", 0, 0.5, 0.5], ["Pd", "2f", 0, 0.5, 0], ["Pd", "8r", 0.2471, 0.2471, 0.2538], ["Ga", "1b", 0, 0, 0.5], ["Sn", "1d", 0.5, 0.5, 0.5]], "relaxed_in": "r²SCAN", "starting_structure": "a calculated one from the Alexandria database"}, "values": {"plasma_frequency_eV": 4.63, "rms_fermi_velocity_1e5_m_per_s": 3.56, "resistivity_times_mean_free_path_1e-16_ohm_m2": 9.65, "lowest_plasma_frequency_eV": 4.38, "highest_plasma_frequency_eV": 4.75, "resistivity_times_mean_free_path_along_best_axis_1e-16_ohm_m2": 9.43, "resistivity_times_mean_free_path_along_worst_axis_1e-16_ohm_m2": 10.1}, "ground_state": {"method": "r²SCAN", "program": "dft", "energy_above_hull_meV_per_atom": 19, "magnetic_order": "none"}, "notes_on_the_results": {"notes": ["The plasma frequency is 4.75 eV in the ab plane and 4.38 along c, with a root mean square of 4.63. On their own k-mesh, these sums have 0.98 states per eV and atom at the Fermi level.", "The resistivity times λ is 9.43 × 10⁻¹⁶ Ω m² in the ab plane and 10.1 along c, with a harmonic mean of 9.65."]}, "run_times": {"this_property": ["r²SCAN single point with band energies, 38 runs (16 atoms, 245 k-points): from 16 s (bands at 100 k-points) to 77 s (bands at 320 k-points) on 16 vCPUs, summing to 22 min.", "BoltzTraP2, band interpolation and Boltzmann transport, 5 runs (16 atoms, 15 bands): from 7 s (224 irreducible k-points) to 24 s (1,377 irreducible k-points) on 4 vCPUs (AMD EPYC), summing to 57 s.", "BoltzTraP2, band interpolation and Boltzmann transport, 2 runs (16 atoms, 15 bands): 71 s (3,672 irreducible k-points) and 8.8 min (9,792 irreducible k-points) on 32 vCPUs.", "Together these used 11 vCPU-hours."]}}